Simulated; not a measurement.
{"formula": "La2YRhO6", "space_group": "P2_1/c", "property": "point defect", "of": {"defect": "Mg on Y's site"}, "method": {"name": "r²SCAN supercell at one k-point, searched from several starting structures in PBEsol, relaxed in VASP, given its energies by single points in our DFT code, corrected for its size, and set against HSE06's band edges", "program": "VASP 6.6.1 for the supercells' structures, with our DFT code for their energies, our DFT code for the band edges and the permittivity, and pydefect 0.10.1 for the correction", "known_error": "Twenty-four acceptors' levels were 0.26 eV from measured ones on average, and mostly too deep; formation energies were 0.5 eV off for Schottky and Frenkel pairs, nearly all in halides, and a like calculation of neutral oxygen vacancies was 0.8 eV off. All those tests but the oxygen vacancies' had VASP's energies for the supercells, and not our DFT code's. The cells weren't relaxed again in our DFT code, which would usually change the energies only slightly."}, "notes": ["Charges from +1 to −1 were calculated, in a supercell of 80 atoms whose images lie 11.4 Å apart. There, at one mean-value k-point, away from Γ, VASP relaxed eight defect structures with PBEsol, and then, with r²SCAN, the best at each charge that the defect held. A relaxation stops, often at its first step in the second functional, once it is predicted to gain under 4 meV more in the first or 8 meV in the second, and that gain is counted. One that runs out of steps may have up to 50 meV left. The size correction (after Kumagai and Oba) uses a static permittivity of 21 to 23 by axis.", "Only the nearest neighbours are listed, so longer bonds may be left out. In such a compound of Rh, HSE06's gap may be too wide as well as too narrow, and the levels' depths err with it. The edges' error also passes into the formation energies of charged states, and of those with a shallow or localised carrier.", "The remaining notes are on the crystal's structure and ground state.", "In our tests on compounds of Rh, Ir, Pd, Pt or Au with oxygen or a halogen, the gap in r²SCAN was typically 30 to 50% narrower than HSE06's, which may itself be too wide."], "caution": "Some of these results are doubtful; see the notes after them.", "values": {"host_band_gap_eV": 3.63, "stable_charges": [-1], "further_charges_may_be_stable": true, "transition_levels": [], "formation_energy_with_fermi_level_at_valence_band_top_eV": {"-1": 0.96}, "formation_energy_with_fermi_level_in_mid_gap_eV": -0.86, "growth_for_these_energies": {"favours_the_defect": "most", "chemical_potentials_from_elements_at_0_K_eV": {"Mg": -4.26, "Y": -7.14}, "in_equilibrium_with": ["the phases into which the crystal would decompose, in its place", "solid La₂O₃ from the Materials Project", "solid Y₂O₃ from the Materials Project", "solid LaRhO₃ from the Materials Project", "solid La₂MgRhO₆ from the Materials Project"]}}, "structure": {"cell": {"a": 5.712, "b": 5.904, "c": 9.88, "beta": 124.25}, "sites": [["La", "4e", 0.2673, 0.0536, 0.7509], ["Y", "2a", 0, 0, 0], ["Rh", "2d", 0.5, 0, 0.5], ["O", "4e", 0.1536, 0.0382, 0.2612], ["O", "4e", 0.2649, 0.6949, 0.0554], ["O", "4e", 0.3678, 0.2098, 0.0563]], "relaxed_in": "r²SCAN", "starting_structure": "a calculated one from the Alexandria database"}, "ground_state": {"method": "r²SCAN", "program": "our DFT code", "energy_above_hull_meV_per_atom": 32, "magnetic_order": "none"}, "notes_on_the_results": {"notes": ["Aligned by the mean electrostatic potential, HSE06's valence-band top lies 0.99 eV below r²SCAN's, and its conduction-band bottom 0.57 eV above r²SCAN's, whose gap is 2.07 eV with the supercell's settings. Unless it is said below, a deep level stays put while those edges move, so its depth changes by that edge's shift.", "The formation energies and levels are from single points in our DFT code with r²SCAN, at the same k-point, on the structures that VASP relaxed: the perfect cell's and the defect's at a charge of −1, and also as the trapped hole distorts it. The elements' energies are our DFT code's too, as the chemical potentials are. The structures, the spins, the orbitals that decide which states count and the relaxation that follows a capture are VASP's. So are r²SCAN's own gap and band edges above, and the energy by which the perfect crystal traps a carrier, which therefore compares only roughly with the energies here.", "It isn't known whether the defect can turn positive.", "At a charge of −1, it has 6 O at 2.11 to 2.14 Å, where Y had 6 O at 2.22 Å. At a charge of 0 the defect has the localised hole. 71% of its orbital is on one Rh. The Rh's 6 bonds to O, of 2.06 to 2.10 Å, shorten by between 0.01 and 0.09 Å.", "These energies put the crystal 32 meV per atom above its competing phases of other formulas, so it is taken as level with them, which narrows the chemical potentials' range or fixes them.", "The following capture's numbers are only for information, and aren't settled, since the energy of one of its two charges isn't. At a charge of 0 the defect can capture an electron from the conduction-band bottom, which frees 3.02 eV. The atoms then move, by 1.9 amu^½ Å in mass-weighted distance, and give 0.62 eV to phonons, so the emission peaks at 2.40 eV. Of that relaxation, 0.22 eV is the correction for the cell's size, mostly for the ions' polarisation beyond it. The motion and its forces are only those within the cell. By the forces that set off that motion, the phonons' mean energy is 67 meV, and so the Huang–Rhys factor is 9.3. That makes the band 0.48 eV wide at half its height in the cold, and 0.52 eV at 300 K. The two states' parabolas cross 2.3 eV up, which is the classical barrier to capture without light. Any error in HSE06's gap passes into these energies.", "A hole traps itself beside it by 0.59 eV, and in the perfect crystal by 0.46 eV, both by VASP, so the defect hardly binds it, and the energy and levels at a charge of 0 aren't counted.", "These numbers aren't settled, and are only for information. With the Fermi level at the valence-band top, the formation energy came out at 0.35 eV at a charge of 0. A localised carrier's energy is from an orbital of the distorted cell without it, and moves with its band edge from r²SCAN to HSE06. Counted from the valence-band top, the runs put the level (0/−1) at 0.61 eV.", "O₂ is taken as no richer than at 1000 K and 1 bar, and all else is at 0 K. With the Fermi level less than 2.67 eV below the conduction-band bottom its energy is below zero, so it would form until it had pushed the Fermi level back."]}, "run_times": {"this_property": ["Our DFT code, r²SCAN single point (20 atoms, 36 k-points): 19 s on 4 vCPUs (Intel Xeon).", "Our DFT code, HSE06 single point with band energies (20 atoms, 36 k-points, bands at 6 k-points): 3.5 min on 16 vCPUs (Intel Xeon).", "Our DFT code, r²SCAN single point with band energies (20 atoms, 80 k-points, bands at 4 k-points): 24 s on 4 vCPUs (Intel Xeon).", "Our DFT code, r²SCAN DFPT Γ-point phonons, permittivity and Born charges with their ground state (20 atoms, 60 k-points, further k-points of its own for the field's response): 96 s on 16 vCPUs (Intel Xeon).", "pydefect, finite-size charge corrections, 13 runs: 2 to 4 s each on 4 vCPUs, summing to 33 s.", "Our DFT code, r²SCAN single point, 3 runs (80 atoms, 1 k-point): from 28 s (charged cell) to 33 s on 4 vCPUs (Intel Xeon), summing to 91 s.", "Our DFT code, r²SCAN single point with band energies (20 atoms, 80 k-points, bands at 14 k-points): 26 s on 4 vCPUs (Intel Xeon).", "Its runs, timed or not, include those on the perfect crystal, and any on an element, but not those behind its hull of competing phases."]}}